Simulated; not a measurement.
{"material": "amorphous SiO₂/largely crystalline HfO₂ with an oxide layer of 50% Ba and 50% Bi", "family": "dipole layers between amorphous silica and largely crystalline hafnia", "design": {"dopant": "Ba", "codopant": "Bi", "share": 50}, "added_cations_1e14_per_cm2": {"Ba": 3.63, "Bi": 3.63}, "method": "Learned potentials made this structure. NEP89 quenched the two films, and PET-MAD relaxed them, and then, with every mass set to 25 u, melted the middle of the stack at 5000 K, held it at 3200 K for 4.5 ps, cooled it to 1400 K in 9 ps and then to 100 K, and relaxed it. r²SCAN at 500 eV (PAW, Γ point, dipole correction) then relaxed it for up to 12 steps, towards 0.12 eV/Å. Atoms tagged 0 stayed where the potentials put them, and those tagged 2 moved as one body. The undoped stacks' and crystalline oxides' values were calculated beforehand in the DFT code, with the same PAW files. A threshold shift is the vacuum step of a blank, which is the same stack with a layer of HfO₂, less this stack's.", "check_against_measurements": "This method missed its check: for six elements, differences between mean shifts were 0.32 V off, where 0.25 was allowed and predicting no change gives 0.44. That supports a large change's direction, and not its size. The other quantities are unchecked. No measured shift was compared for Ba. No measured shift was compared for Bi.", "limits": "There is no silicon channel, gate metal or fixed charge, and the layer was put at the interface by hand. The potentials have no explicit long-range electrostatics. PET-MAD's energies favour large dipoles more than r²SCAN's do, so it probably exaggerates differences between layers. The slab's free faces can set its gap. The melt's height is fixed by an assumed volume for each oxide, which the added thickness mostly repeats.", "note": "This is one small glass. Its step scatters from glass to glass by 0.6 to 1.2 V, depending on the layer, so only the mean of many is a prediction. A state's shares are as the DFT code divides it among the atoms, and another division would give other shares.", "zero_of_the_shifts": "The blank only adds HfO₂ to HfO₂, which should shift nothing, yet its vacuum step lies 0.26 ± 0.05 V from that of the stack with no layer, for an unknown cause. So the zero of these shifts is unsure by about that much, and those from the blank were mostly more negative than the measured ones.", "threshold_shift_of_all_cells_V": {"mean": -1.156, "standard_error": 0.077, "cells": 127, "mean_from_the_stack_with_no_layer": -0.893}, "r2SCAN": {"vacuum_step_hafnia_less_silica_eV": 1.411, "slab_gap_eV": 3.216, "highest_filled_state_shares": {"Si": 0.01, "O": 0.84, "Hf": 0.02, "Bi": 0.12, "Ba": 0.0}, "lowest_empty_state_shares": {"Si": 0.28, "O": 0.67, "Hf": 0.0, "Bi": 0.0, "Ba": 0.05}, "threshold_shift_V": -1.807, "largest_force_left_eV_per_angstrom": 0.08, "dopants": {"Ba": {"effective_coordination_number": 5.11, "oxygen_bond_angstrom": 2.696, "share_of_its_oxygens_on_Si": 0.76, "share_of_its_oxygens_on_Hf": 0.35}, "Bi": {"effective_coordination_number": 4.16, "oxygen_bond_angstrom": 2.225, "share_of_its_oxygens_on_Si": 0.29, "share_of_its_oxygens_on_Hf": 0.57}}, "Si_O_Si_bridges": 42, "oxygens_on_one_Si": 12, "O_O_bonds": 0}, "structure_from_the_learned_potentials": {"cell_angstrom": [10.5, 10.5, 31.0], "elements": "Si O O Si Si Si Si O O Si Si O Si O O O O O O Si O O Si O O O O Si O Si O Si O O O O O O Si O O O Si O Si O Si Si O Si O Si Si O O Si O O O O O O O Si O Si O O O O O O O O O O Hf O O O O O O Hf Hf O Hf Hf Hf Hf O Hf O O Hf Hf Hf O O O O O O Hf Hf O O O O O O O Hf O O Hf O O O O O Hf O Hf O O O O O O O Hf O Hf O Hf Hf O O O Hf O Hf Hf O O Bi Ba O Bi Ba O O Ba O Bi Bi O O O O Ba", "tags": "111001111100101010001101100110101000101010111000011100101001101101110101111211211211111112111211211121221121112122111221211122121221121121112211111111111111111111", "positions_angstrom": [[9.471, 0.668, 14.015], [3.893, 3.735, 11.114], [6.186, 7.287, 12.238], [3.596, 3.694, 6.785], [5.059, 10.08, 8.605], [8.796, 4.424, 11.936], [1.787, 1.573, 14.102], [9.464, 0.217, 12.427], [0.043, 8.064, 17.971], [1.888, 9.353, 12.483], [6.963, 6.134, 8.373], [6.933, 4.547, 8.663], [9.672, 9.592, 11.316], [4.485, 0.013, 5.395], [8.733, 4.066, 13.504], [4.47, 0.942, 7.909], [9.982, 10.084, 15.144], [0.477, 1.61, 8.052], [4.698, 9.013, 7.457], [1.615, 8.083, 7.244], [5.384, 3.416, 13.18], [10.283, 5.863, 9.485], [4.222, 6.594, 6.738], [2.65, 2.619, 13.19], [7.831, 3.563, 10.978], [10.227, 4.294, 7.394], [6.672, 10.283, 8.772], [7.947, 6.387, 16.673], [7.689, 5.186, 15.559], [5.058, 1.201, 6.392], [10.344, 4.207, 11.492], [3.952, 9.093, 5.994], [9.974, 10.305, 9.88], [4.401, 7.62, 5.457], [2.312, 8.982, 6.035], [0.42, 6.954, 7.172], [2.823, 8.117, 12.811], [8.428, 6.353, 7.67], [4.16, 2.965, 9.709], [5.656, 6.439, 7.48], [0.415, 8.735, 12.018], [4.059, 3.789, 8.333], [3.531, 0.506, 10.773], [3.138, 1.696, 9.769], [7.147, 3.213, 9.561], [4.502, 2.638, 5.941], [7.608, 0.792, 7.873], [0.862, 3.185, 7.869], [8.03, 2.126, 8.744], [7.469, 7.23, 11.303], [2.209, 10.217, 11.151], [0.804, 4.903, 10.354], [9.959, 5.845, 7.911], [2.048, 3.235, 6.769], [8.414, 8.563, 11.211], [10.395, 0.1, 8.306], [6.852, 6.965, 9.763], [1.39, 3.783, 9.296], [3.802, 5.15, 6.137], [4.407, 9.8, 10.037], [6.43, 6.846, 16.997], [8.996, 0.065, 7.444], [4.387, 1.192, 11.946], [8.985, 4.232, 15.133], [0.916, 9.347, 8.045], [4.138, 2.762, 12.48], [5.72, 2.502, 9.798], [8.854, 7.469, 15.891], [6.688, 1.162, 6.557], [1.874, 5.781, 11.102], [2.917, 7.122, 7.653], [8.474, 6.016, 11.769], [8.083, 8.649, 18.588], [4.571, 4.047, 15.542], [2.465, 2.213, 18.509], [6.713, 0.305, 25.605], [0.69, 6.018, 17.118], [0.409, 0.845, 19.048], [8.643, 6.082, 23.965], [3.757, 10.488, 21.617], [5.089, 0.932, 14.634], [9.907, 4.041, 23.224], [0.002, 3.937, 18.481], [9.112, 9.271, 16.854], [3.561, 2.972, 16.749], [4.739, 8.004, 19.772], [2.34, 0.604, 19.75], [5.566, 6.446, 20.871], [0.193, 2.408, 22.2], [5.241, 5.882, 24.475], [9.841, 5.756, 20.56], [5.562, 2.377, 22.812], [4.777, 8.667, 15.575], [3.554, 9.473, 24.433], [5.455, 9.856, 20.772], [10.256, 6.016, 22.594], [7.58, 7.66, 23.259], [2.439, 9.258, 19.038], [7.227, 9.646, 16.111], [9.372, 9.801, 20.694], [6.626, 4.883, 25.449], [7.512, 2.855, 18.919], [0.346, 7.583, 23.729], [5.473, 9.924, 24.415], [2.618, 7.641, 20.182], [6.453, 8.263, 21.605], [7.387, 2.748, 23.515], [6.212, 6.031, 22.742], [4.82, 2.687, 21.058], [3.475, 7.68, 22.071], [1.965, 2.545, 23.35], [1.652, 7.016, 15.801], [2.718, 0.617, 23.177], [6.039, 7.952, 24.585], [7.904, 0.988, 14.2], [9.548, 7.861, 19.786], [3.673, 5.385, 20.734], [6.359, 0.337, 22.798], [4.599, 4.169, 23.452], [5.268, 1.89, 17.135], [3.487, 6.613, 24.977], [2.887, 4.228, 22.359], [0.842, 8.081, 21.017], [8.823, 0.933, 19.617], [8.522, 9.339, 23.876], [9.866, 0.873, 23.32], [1.334, 0.809, 21.517], [8.878, 2.469, 25.554], [1.853, 6.234, 18.925], [1.814, 5.708, 22.942], [4.434, 1.359, 24.001], [2.461, 4.274, 19.183], [0.174, 1.833, 14.023], [8.155, 0.998, 24.436], [9.036, 7.624, 21.878], [10.191, 9.351, 22.587], [8.28, 4.124, 24.65], [6.837, 0.618, 20.065], [9.331, 2.623, 20.714], [1.63, 3.546, 20.93], [2.437, 7.74, 23.733], [1.432, 9.672, 23.481], [8.71, 4.402, 19.478], [5.582, 2.243, 19.098], [7.023, 5.51, 20.028], [1.947, 10.472, 13.681], [5.823, 8.841, 17.474], [5.183, 6.223, 14.604], [10.349, 5.019, 15.453], [0.148, 2.18, 17.232], [0.716, 6.422, 13.465], [8.874, 5.842, 17.909], [2.134, 4.454, 17.105], [2.374, 9.348, 16.276], [8.901, 0.688, 17.637], [6.303, 2.582, 15.134], [6.251, 9.827, 14.201], [8.885, 2.901, 15.979], [4.352, 3.862, 18.578], [2.311, 1.681, 15.63], [4.465, 0.48, 19.27], [4.009, 6.962, 10.76]]}, "structure_after_r2SCAN": {"cell_angstrom": [10.5, 10.5, 31.0], "elements": "Si O O Si Si Si Si O O Si Si O Si O O O O O O Si O O Si O O O O Si O Si O Si O O O O O O Si O O O Si O Si O Si Si O Si O Si Si O O Si O O O O O O O Si O Si O O O O O O O O O O Hf O O O O O O Hf Hf O Hf Hf Hf Hf O Hf O O Hf Hf Hf O O O O O O Hf Hf O O O O O O O Hf O O Hf O O O O O Hf O Hf O O O O O O O Hf O Hf O Hf Hf O O O Hf O Hf Hf O O Bi Ba O Bi Ba O O Ba O Bi Bi O O O O Ba", "tags": "111001111100101010001101100110101000101010111000011100101001101101110101111211211211111112111211211121221121112122111221211122121221121121112211111111111111111111", "positions_angstrom": [[9.123, 0.868, 13.96], [3.816, 3.74, 11.072], [6.09, 7.367, 12.176], [3.596, 3.694, 6.785], [5.059, 10.08, 8.605], [8.708, 4.498, 11.902], [1.49, 1.732, 14.04], [9.161, 0.274, 12.407], [-0.546, 8.396, 18.025], [1.757, 9.449, 12.532], [6.963, 6.134, 8.373], [6.933, 4.547, 8.663], [9.54, 9.674, 11.32], [4.485, 0.013, 5.395], [8.555, 4.254, 13.472], [4.47, 0.942, 7.909], [9.599, 10.36, 15.174], [0.477, 1.61, 8.052], [4.698, 9.013, 7.457], [1.615, 8.083, 7.244], [5.145, 3.556, 13.211], [10.307, 5.87, 9.473], [4.222, 6.594, 6.738], [2.414, 2.672, 13.061], [7.768, 3.573, 10.978], [10.227, 4.294, 7.394], [6.672, 10.283, 8.772], [7.455, 6.662, 16.554], [7.27, 5.48, 15.395], [5.058, 1.201, 6.392], [10.256, 4.227, 11.474], [3.952, 9.093, 5.994], [9.955, 10.349, 9.882], [4.401, 7.62, 5.457], [2.312, 8.982, 6.035], [0.42, 6.954, 7.172], [2.684, 8.202, 12.868], [8.428, 6.353, 7.67], [4.133, 2.952, 9.705], [5.656, 6.439, 7.48], [0.281, 8.857, 12.063], [4.059, 3.789, 8.333], [3.479, 0.522, 10.772], [3.107, 1.682, 9.726], [7.122, 3.207, 9.559], [4.502, 2.638, 5.941], [7.608, 0.792, 7.873], [0.862, 3.185, 7.869], [8.03, 2.126, 8.744], [7.383, 7.294, 11.258], [2.171, 10.22, 11.163], [0.78, 4.89, 10.377], [9.959, 5.845, 7.911], [2.048, 3.235, 6.769], [8.329, 8.612, 11.12], [10.395, 0.1, 8.306], [6.785, 7.002, 9.72], [1.39, 3.783, 9.296], [3.802, 5.15, 6.137], [4.384, 9.83, 10.036], [5.928, 7.087, 16.87], [8.996, 0.065, 7.444], [4.293, 1.25, 11.947], [8.597, 4.518, 15.096], [0.916, 9.347, 8.045], [3.961, 2.813, 12.49], [5.695, 2.492, 9.782], [8.35, 7.799, 15.857], [6.688, 1.162, 6.557], [1.833, 5.769, 11.151], [2.917, 7.122, 7.653], [8.406, 6.08, 11.651], [7.476, 8.935, 18.536], [4.097, 4.346, 15.459], [1.942, 2.602, 18.508], [6.02, 0.724, 25.634], [0.142, 6.399, 17.166], [-0.186, 1.415, 19.182], [7.95, 6.501, 23.994], [3.073, 10.938, 21.624], [4.673, 1.216, 14.623], [9.214, 4.46, 23.253], [-0.528, 4.327, 18.495], [8.634, 9.588, 16.846], [3.036, 3.386, 16.74], [4.074, 8.395, 19.787], [1.746, 1.058, 19.843], [4.943, 6.835, 20.869], [-0.489, 2.822, 22.242], [4.548, 6.301, 24.504], [9.178, 6.166, 20.568], [4.871, 2.817, 22.86], [4.34, 8.962, 15.529], [2.861, 9.892, 24.462], [4.812, 10.288, 20.826], [9.562, 6.437, 22.635], [6.887, 8.079, 23.288], [1.74, 9.72, 19.138], [6.742, 9.998, 16.128], [8.74, 10.203, 20.677], [5.933, 5.302, 25.478], [6.954, 3.196, 18.871], [-0.347, 8.002, 23.758], [4.78, 10.343, 24.444], [1.972, 8.066, 20.221], [5.788, 8.665, 21.613], [6.694, 3.167, 23.544], [5.516, 6.445, 22.755], [4.263, 3.047, 21.051], [2.795, 8.107, 22.104], [1.272, 2.964, 23.379], [1.131, 7.412, 15.861], [2.025, 1.036, 23.206], [5.346, 8.371, 24.614], [7.567, 1.248, 14.112], [8.916, 8.257, 19.851], [3.071, 5.756, 20.794], [5.666, 0.756, 22.826], [3.906, 4.588, 23.48], [4.69, 2.234, 17.146], [2.794, 7.032, 25.006], [2.191, 4.654, 22.416], [0.177, 8.445, 21.061], [8.216, 1.36, 19.606], [7.829, 9.758, 23.905], [9.173, 1.292, 23.349], [0.652, 1.217, 21.581], [8.185, 2.888, 25.583], [1.301, 6.618, 18.954], [1.121, 6.127, 22.971], [3.741, 1.778, 24.03], [1.928, 4.659, 19.222], [-0.117, 1.979, 13.869], [7.462, 1.417, 24.464], [8.35, 8.041, 21.906], [9.505, 9.776, 22.627], [7.587, 4.544, 24.679], [6.241, 0.976, 20.072], [8.676, 3.066, 20.74], [1.043, 3.908, 20.936], [1.744, 8.16, 23.762], [0.739, 10.091, 23.51], [8.121, 4.784, 19.462], [5.01, 2.595, 19.111], [6.416, 5.899, 20.018], [1.715, 10.609, 13.686], [5.382, 9.072, 17.486], [4.74, 6.548, 14.529], [9.916, 5.35, 15.474], [-0.315, 2.547, 17.295], [0.577, 6.508, 13.52], [8.316, 6.104, 17.815], [1.623, 4.847, 17.12], [1.986, 9.712, 16.389], [8.432, 0.975, 17.661], [5.858, 2.842, 15.247], [5.825, 10.107, 14.203], [8.462, 3.201, 15.953], [3.824, 4.252, 18.57], [1.932, 1.986, 15.571], [3.866, 0.85, 19.288], [3.912, 7.031, 10.76]]}, "run_times": ["melt and quench of 2 cells with the learned potential PET-MAD, 64 runs (162 atoms): 2,281 to 5,493 s each on 4 vCPUs (AMD EPYC, Intel Xeon).", "r²SCAN relaxation, 128 runs (162 atoms): 98 to 1,058 s each on 16 vCPUs (AMD EPYC, Intel Xeon).", "HSE06 single point, 4 runs (162 atoms): 398 to 1,083 s each on 16 vCPUs (AMD EPYC, Intel Xeon)."]}